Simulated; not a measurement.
{"formula": "Ti6PtZn", "space_group": "Pm-3", "property": "Bader charges", "method": {"name": "r²SCAN, with Bader's analysis of the density", "program": "our DFT code", "known_error": "In our tests on over 100 crystals, our DFT code's and VASP's mean charges of an element differed by 0.01 e in the median, and by about 0.3 e at most, in perchlorates, where our DFT code's match a calculation with all the electrons."}, "notes": ["A Bader charge is not an oxidation state: in a salt it's usually smaller, and in an alloy it also counts how the atoms share the space.", "Our own script averages the atoms' charges, and gives any maximum of the density on a bond between two like atoms of a non-metal or metalloid to those atoms.", "Electrons between the atoms, as in an electride, count as an atom's unless the density has a maximum there.", "The values leave out spin–orbit coupling."], "caution": "The crystal's structure or ground state is in some doubt; see the notes after the results.", "structure": {"cell": {"a": 5.038}, "sites": [["Ti", "6f", 0.2507, 0, 0.5], ["Pt", "1a", 0, 0, 0], ["Zn", "1b", 0.5, 0.5, 0.5]], "relaxed_in": "r²SCAN", "starting_structure": "a calculated one from the Open Quantum Materials Database"}, "values": {"mean_charges_e": {"Ti": 0.75, "Pt": -2.81, "Zn": -1.68}, "mean_basin_volumes_Å3": {"Ti": 13.0, "Pt": 28.0, "Zn": 21.6}}, "ground_state": {"method": "r²SCAN", "program": "our DFT code", "energy_above_hull_meV_per_atom": 14, "magnetic_order": "antiferromagnetic"}, "notes_on_the_results": {"notes": ["The remaining notes are on the crystal's structure and ground state.", "DFT often gives a metal weak moments that the real one lacks, so this one's may not be real.", "In its magnetic order, a distortion strains the crystal by up to 0.2% and shifts atoms by up to 0.01 Å, which is averaged out in the structure that is given."]}, "run_times": {"this_property": ["Our DFT code, r²SCAN single point with Bader charges (16 atoms, 432 k-points, spin-polarised): 59 s on 16 vCPUs (AMD EPYC)."]}}